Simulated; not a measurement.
{"property": "core-level binding energies and their shifts (XPS)", "surface": "bare TiN(100)", "species": "WOCl4 (tetrachlorooxotungsten), adsorbed whole. Its O is bonded to 1 Ti of the surface; 3 of its Cl are each bonded to 1 Ti of the surface; its W is bonded to 1 N of the surface.", "structure_from": "r²SCAN+rVV10 in our DFT code relaxed it, after a search with a learned potential. It's the lowest structure found in which the adsorbate stays whole, and its reactions, which may lead lower, weren't searched for. In that functional it lies at -5.09 eV from the clean slab and the free adsorbate.", "series": ["Core levels after adsorption of compounds of W on bare TiN(100), changing the ligands", "Core levels after adsorption of WOCl4 on the metals, nitrides and oxides that meet in selective deposition, changing the surface"], "slab": "The slab was cut from the bulk crystal, with 4 atomic layers. The lowest 2 are held at the bulk's places. Here its cell has 52 Ti, 52 N, W, O and 4 Cl in all, on 1.16 nm², which makes 0.86 of the added species per nm².", "definition": "A binding energy is the energy that takes one electron out of that atom's core shell, with the other electrons relaxed and the nuclei held, as in the main line of an X-ray photoelectron spectrum (XPS). It counts from the Fermi level. For a shift from a gas, the clean face's work function is added. A shift is this line less the other, so that a positive one is a higher binding energy. Its initial-state part is the change in the depth of the shell's Kohn–Sham level without a hole, and its final-state part is the rest, which is negative where the hole is better screened. Satellites, multiplets and vibrations are left out.", "method": "Plane-wave PAW DFT in VASP 6.6.1, in r²SCAN, RPBE and PBEsol, all on that one structure, with a cutoff of 450 eV, real-space projectors, Gaussian smearing of 0.15 eV, a Γ-centred 3×3 mesh, and the Coulomb kernel cut off across the vacuum. The PAW files are Ti_sv, N_GW, W_sv_GW, O and Cl_GW. Each energy is the difference of two self-consistent total energies, with and without the hole (ΔSCF). The hole is spherical and has no spin, and the rest of the core is frozen. The runs have no spin. The electron goes to the Fermi level. Our own classical correction, for a charge and its mirror image with the calculated dipole, takes out the repulsion of the hole's periodic images. Charges are Bader's, from critic2, and count the hole's own. They're only a rough guide to a shift, since a hole makes its atom's basin swell, and the border between two atoms of one element moves easily. So a species' gain of Bader electrons overstates what the hole draws from the slab, most of all where its atom is bonded to the surface. A bond here is a distance within about 0.4 Å of the sum of two covalent radii.", "scale": "The calculation gives only differences, so each functional is made to match one measured line of each element, which no shift depends on: W 4f7/2 at 31.4 eV from the Fermi level in tungsten (as given by the X-Ray Data Booklet); Cl 2p3/2 at 207.39 eV in HCl gas (as given by Beach, 1985); O 1s at 539.9 eV in H2O gas (as given by Ozaki et al., 2016); Ti 2p3/2 at 453.8 eV from the Fermi level in titanium (as given by the X-Ray Data Booklet); N 1s at 405.52 eV in NH3 gas (as given by Jana and Herbert, 2023).", "known_errors": "Our lab check was on faces of metals, clean and with atoms or small molecules. r²SCAN missed 19 measured shifts of the substrate's own top atoms by 0.07 eV on average, or 20% of their mean size (RPBE by 0.06 eV and PBEsol by 0.06 eV), and by 0.1 at most, and had the right sign in 15 of the 15 of 0.2 eV or more. It missed 34 binding energies by 0.20 eV on average, or 0.05% (RPBE by 0.26 eV and PBEsol by 0.27 eV), and by 0.7 at most. In a change of those from one species or surface to another it missed by 0.29 eV, or 23% of the changes' mean size. That met our own marks. It had no case like this one, with such a species on this sort of substrate, so these values' errors may be larger. A transition metal's own line in a compound is less sure: r²SCAN missed 6 measured shifts of Ti, Cr, Fe and Co between gases by 0.45 eV on average, or 18% (HSE06 by 0.30 eV). The scale of W and Ti is set in a metallic crystal, and carries over to other materials less well. On such scales r²SCAN's binding energies of gases were off from measurements by -0.1 to +0.1 eV for Sn, -1.2 to -0.3 eV for Ti, -1.1 to -0.3 eV for Cr, +0.3 to +0.4 eV for Fe and +0.2 to +0.9 eV for Co (at most 0.3%), and no other element was tested. A distance between such a line and another element's has that error too, and shifts between like compounds should be surer. On the molecules by which we chose the PAW files, r²SCAN's shifts differed on average from those of all-electron PySCF, whose whole core relaxes, by 0.07 eV for W (1%; 4 molecules; 0.03 eV in the final-state part alone), 0.09 eV for Cl (3%; 7 molecules; 0.03 eV in the final-state part alone), 0.03 eV for O (2%; 8 molecules; 0.05 eV in the final-state part alone), 0.09 eV for Ti (3%; 3 molecules; 0.10 eV in the final-state part alone) and 0.04 eV for N (1%; 8 molecules; 0.02 eV in the final-state part alone). In tests on Al, Cu or Ru, a line moved by 0.02 eV on average and 0.07 at most with the holes twice as far apart, at the same coverage (6 holes, in PBEsol); by 0.01 eV on average and 0.02 at most with a finer k-mesh (6 holes, in PBEsol); by 0.04 eV on average and 0.14 at most with a cutoff of 600 eV and exact projectors (6 holes, in r²SCAN). At the top of a tall species the holes' distance moved one by 0.11 eV. No thicker slab of a metal was tested. No shift of a surface species from a free molecule was checked against measurements, and such a one also has the error of the face's vacuum level. The lines are for this coverage, and include the field of the species in the other cells. In three PBEsol tests outside metals, a quarter of the coverage moved a line by 0.14 to 0.37 eV, or 14 to 27% of the species' change to the vacuum level. A line also depends on its structure: bonds 0.02 Å shorter moved one molecule's Hf 4f by 0.22 eV.", "substrate": {"about": "Its own lines are of a hole in a supercell of 128 atoms of the bulk crystal, at the slab's calculated lattice. The scales' crystals have lattices of their own, so even a pure metal's line can differ a little from the one that sets its scale.", "binding_energy_eV": {"Ti 2p3/2": {"r²SCAN": 454.73, "RPBE": 454.75, "PBEsol": 454.76}, "N 1s": {"r²SCAN": 397.22, "RPBE": 397.22, "PBEsol": 397.43}}, "clean_face's_work_function_eV": {"r²SCAN": 2.71, "RPBE": 2.63, "PBEsol": 2.91}, "work_function_with_the_species_in_r²SCAN_eV": 4.8}, "lines": [{"line": "W 4f7/2", "atom": "W1", "which_is": "W in WOCl4, bonded to O and 4 Cl, and to N of the surface", "atoms_like_it_with_itself": 1, "bond_lengths_ang": {"O": [1.79], "Cl": [2.35, 2.41, 2.41, 2.56], "surface N": [2.14]}, "height_over_the_clean_face's_outermost_heavy_atom_ang": 2.2, "binding_energy_eV": {"r²SCAN": 32.98, "RPBE": 32.9, "PBEsol": 32.89}, "shifts": [{"from": "free WOCl4's W bonded to O and 4 Cl", "eV": {"r²SCAN": -7.2, "RPBE": -6.89, "PBEsol": -6.62}, "initial-state_part_in_r²SCAN_eV": -3.67, "final-state_part_in_r²SCAN_eV": -3.53}], "in_r²SCAN": {"bader_charge_without_and_with_the_hole_e": [2.12, 1.7], "species'_gain_of_bader_electrons_with_the_hole": 1.2, "correction_for_the_hole's_images_already_included_eV": 0.0}}, {"line": "Cl 2p3/2", "atom": "Cl2", "which_is": "Cl in WOCl4, bonded to W, and to Ti of the surface", "atoms_like_it_with_itself": 1, "bond_lengths_ang": {"W": [2.56], "surface Ti": [2.45]}, "height_over_the_clean_face's_outermost_heavy_atom_ang": 2.4, "binding_energy_eV": {"r²SCAN": 198.81, "RPBE": 198.79, "PBEsol": 198.8}, "shifts": [{"from": "free WOCl4's Cl bonded to W", "eV": {"r²SCAN": -4.49, "RPBE": -4.48, "PBEsol": -4.31}, "initial-state_part_in_r²SCAN_eV": -2.5, "final-state_part_in_r²SCAN_eV": -1.99}], "in_r²SCAN": {"bader_charge_without_and_with_the_hole_e": [-0.67, -0.04], "species'_gain_of_bader_electrons_with_the_hole": 0.64, "correction_for_the_hole's_images_already_included_eV": -0.02}}, {"line": "Cl 2p3/2", "atom": "Cl3", "which_is": "Cl in WOCl4, bonded to W, and to Ti of the surface", "atoms_like_it_with_itself": 2, "bond_lengths_ang": {"W": [2.41], "surface Ti": [2.43]}, "height_over_the_clean_face's_outermost_heavy_atom_ang": 2.4, "binding_energy_eV": {"r²SCAN": 199.33, "RPBE": 199.33, "PBEsol": 199.34}, "shifts": [{"from": "free WOCl4's Cl bonded to W", "eV": {"r²SCAN": -3.97, "RPBE": -3.95, "PBEsol": -3.78}, "initial-state_part_in_r²SCAN_eV": -1.86, "final-state_part_in_r²SCAN_eV": -2.11}], "in_r²SCAN": {"bader_charge_without_and_with_the_hole_e": [-0.6, -0.03], "species'_gain_of_bader_electrons_with_the_hole": 0.68, "correction_for_the_hole's_images_already_included_eV": -0.01}}, {"line": "O 1s", "atom": "O4", "which_is": "O in WOCl4, bonded to W, and to Ti of the surface", "atoms_like_it_with_itself": 1, "bond_lengths_ang": {"W": [1.79], "surface Ti": [2.03]}, "height_over_the_clean_face's_outermost_heavy_atom_ang": 2.0, "binding_energy_eV": {"r²SCAN": 530.18, "RPBE": 530.17, "PBEsol": 530.33}, "shifts": [{"from": "free WOCl4's O bonded to W", "eV": {"r²SCAN": -5.97, "RPBE": -5.87, "PBEsol": -5.64}, "initial-state_part_in_r²SCAN_eV": -3.17, "final-state_part_in_r²SCAN_eV": -2.8}], "in_r²SCAN": {"bader_charge_without_and_with_the_hole_e": [-0.99, -0.7], "species'_gain_of_bader_electrons_with_the_hole": 0.9, "correction_for_the_hole's_images_already_included_eV": 0.0}}, {"line": "Cl 2p3/2", "atom": "Cl5", "which_is": "Cl in WOCl4, bonded to W", "atoms_like_it_with_itself": 1, "bond_lengths_ang": {"W": [2.35]}, "height_over_the_clean_face's_outermost_heavy_atom_ang": 4.5, "doubt": "The hole draws much of an electron from the slab, although it lies over 4 Å above the surface. That state may be weak in a spectrum, whose main line would then lie higher.", "binding_energy_eV": {"r²SCAN": 197.88, "RPBE": 197.98, "PBEsol": 198.0}, "shifts": [{"from": "free WOCl4's Cl bonded to W", "eV": {"r²SCAN": -5.42, "RPBE": -5.29, "PBEsol": -5.11}, "initial-state_part_in_r²SCAN_eV": -3.55, "final-state_part_in_r²SCAN_eV": -1.87}], "in_r²SCAN": {"bader_charge_without_and_with_the_hole_e": [-0.56, 0.03], "species'_gain_of_bader_electrons_with_the_hole": 0.82, "correction_for_the_hole's_images_already_included_eV": -0.13}}, {"line": "Ti 2p3/2", "atom": "Ti6", "which_is": "surface Ti bonded to 5 N, and to Cl of the species", "atoms_like_it_with_itself": 3, "bond_lengths_ang": {"N": [2.1, 2.13, 2.13, 2.14, 2.16], "species Cl": [2.43]}, "height_over_the_clean_face's_outermost_heavy_atom_ang": 0.0, "binding_energy_eV": {"r²SCAN": 455.04, "RPBE": 455.01, "PBEsol": 455.0}, "shifts": [{"from": "the substrate's own line", "eV": {"r²SCAN": 0.31, "RPBE": 0.25, "PBEsol": 0.25}, "initial-state_part_in_r²SCAN_eV": 0.38, "final-state_part_in_r²SCAN_eV": -0.07}], "in_r²SCAN": {"bader_charge_without_and_with_the_hole_e": [1.85, 1.47], "range_of_the_like_atoms'_initial-state_shifts_from_this_one_eV": [-0.08, 0.01], "correction_for_the_hole's_images_already_included_eV": 0.0}}, {"line": "N 1s", "atom": "N7", "which_is": "surface N bonded to 5 Ti, and to W of the species", "atoms_like_it_with_itself": 1, "bond_lengths_ang": {"Ti": [2.05, 2.15, 2.16, 2.16, 2.18], "species W": [2.14]}, "height_over_the_clean_face's_outermost_heavy_atom_ang": 0.0, "binding_energy_eV": {"r²SCAN": 397.73, "RPBE": 397.73, "PBEsol": 397.94}, "shifts": [{"from": "the substrate's own line", "eV": {"r²SCAN": 0.51, "RPBE": 0.51, "PBEsol": 0.5}, "initial-state_part_in_r²SCAN_eV": 0.55, "final-state_part_in_r²SCAN_eV": -0.04}], "in_r²SCAN": {"bader_charge_without_and_with_the_hole_e": [-1.8, -1.51], "correction_for_the_hole's_images_already_included_eV": 0.0}}, {"line": "Ti 2p3/2", "atom": "Ti8", "which_is": "surface Ti bonded to 5 N, and to O of the species", "atoms_like_it_with_itself": 1, "bond_lengths_ang": {"N": [2.1, 2.13, 2.14, 2.14, 2.15], "species O": [2.03]}, "height_over_the_clean_face's_outermost_heavy_atom_ang": 0.0, "binding_energy_eV": {"r²SCAN": 455.0, "RPBE": 454.98, "PBEsol": 454.97}, "shifts": [{"from": "the substrate's own line", "eV": {"r²SCAN": 0.28, "RPBE": 0.23, "PBEsol": 0.22}, "initial-state_part_in_r²SCAN_eV": 0.31, "final-state_part_in_r²SCAN_eV": -0.03}], "in_r²SCAN": {"bader_charge_without_and_with_the_hole_e": [1.9, 1.52], "correction_for_the_hole's_images_already_included_eV": 0.0}}], "agreement_of_the_functionals": {"shifts_whose_sign_they_agree_on": 8, "shifts_whose_sign_they_disagree_on": 0, "their_mean_span": "0.22 eV, or 6% of the shifts' mean size"}, "clean_face's_top_atoms'_binding_energies_in_r²SCAN_eV": ["N bonded to 5 Ti, 0.0 Å deep: 396.83", "Ti bonded to 5 N, 0.2 Å deep: 454.80", "N bonded to 6 Ti, 2.2 Å deep: 397.44", "Ti bonded to 6 N, 2.2 Å deep: 454.55"], "structure": {"about": "In Å, with z along the outward normal. The atoms with lines are numbered, and the rest of the species and the slab's nearest atoms follow.", "cell_ang": [[10.77, 0.0, 0.0], [0.0, 10.77, 0.0], [0.0, 0.0, 21.0]], "atoms": ["W1 0.00 0.00 0.00", "Cl2 0.50 -2.50 0.28", "Cl3 -2.31 -0.65 0.26", "O4 -0.35 1.75 -0.14", "Cl5 -0.02 0.08 2.35", "Ti6 2.16 0.18 -2.15", "N7 0.04 -0.24 -2.13", "Ti8 -0.38 1.87 -2.17", "Cl 2.38 0.29 0.27", "Ti 0.05 -0.25 -4.17", "N -0.79 3.92 -2.21", "N 4.21 0.59 -2.24", "N 2.11 0.17 -4.28", "N 1.72 2.26 -2.24", "N 2.55 -1.92 -2.23", "N -0.37 1.83 -4.30", "N -2.47 1.43 -2.24", "Ti -2.07 -0.67 -2.15", "Ti 0.47 -2.38 -2.17", "Ti 3.78 2.67 -2.33", "Ti 4.60 -1.50 -2.34", "Ti -2.86 3.49 -2.33", "Ti 1.29 4.32 -2.33", "Ti -0.78 3.87 -4.33", "Ti 4.17 0.58 -4.35", "Ti 1.69 2.21 -4.34", "N -2.02 -0.66 -4.28", "Ti 2.50 -1.89 -4.33", "Ti -2.41 1.39 -4.34", "N 0.46 -2.31 -4.29", "N -1.63 -2.75 -2.22", "N 6.65 -1.08 -2.24", "N 0.88 -4.42 -2.22"]}, "run_times": ["the ground state of a slab in VASP, in PBEsol and then RPBE and then r²SCAN (110 atoms): 2,409 s on 16 vCPUs (AMD EPYC).", "a core hole of a slab in VASP, in PBEsol and then RPBE and then r²SCAN, 8 runs (110 atoms): 2,292 to 6,525 s each on 16 vCPUs (AMD EPYC, Intel Xeon)."]}